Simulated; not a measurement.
{"series": "Sharp joins of C54 TiSi2 and rock-salt TaN", "what_changes": "their faces or their orientation, and with those the strains of the match", "about": "These values are gathered from the members' own records, and the series may have further members that aren't given here. A pair of members is compared in the methods that have both. The methods disagree on it if two put it in opposite orders, each by more than any stated margin, and it's otherwise too close to tell if one is within that margin. Signs are counted likewise. A percentage is null where the mean size is within the margin. Agreement between methods doesn't show that they're right.", "quantities": [{"quantity": "the specific resistance at 300 K, in fΩ m²"}, {"quantity": "the work of adhesion (the least, where several interfaces were parted), in J/m²", "methods_and_checks": ["Plane-wave DFT, at 0 K, with the other methods as single points. Works of adhesion missed our lab check, on 12 similar pairs, nearly all with Cu. Clean cells at 0 K differed from the measurements, most of which were made hot, by 99% of their size on average (10 too high)."], "members": [{"member": "N-terminated rock-salt TaN(111) | C54 TiSi2(001)", "note": "7:3 cells of TaN:TiSi2, with their closest rows of metal or Si atoms 18° apart and strains of up to 0.3%. At the TaN's face with the upper TiSi2, 1 of the outer plane's 7 Ta atoms in a repeat lies 2.6 Å out from its site, beyond the outer N plane's mean height. Its work is counted to the lower of two forms of the bare TaN, rebuilt or as cut, and so needn't be that of a quick cleavage. No cut within the TaN was tried, and one may be weaker.", "r²SCAN": 1.51, "PBEsol": 1.83, "RPBE": 1.03}, {"member": "Ta-terminated rock-salt TaN(111) | C54 TiSi2(001)", "note": "7:3 cells of TaN:TiSi2, with their closest rows of metal or Si atoms 18° apart and strains of up to 0.3%. These values are for the TaN's ideal Ta face. The lowest form that we found with N moved out from beneath such a face (2 N, where each plane has 7 sites) is 0.24 J/m² lower in r²SCAN (5% of that interface's work). Parting that form where it has such N takes 3.40 J/m² in r²SCAN, counted to bare TaN that keeps the moved N, and not to the ideal bare face, which mostly lies higher.", "r²SCAN": 4.39, "PBEsol": 4.57, "RPBE": 3.81}], "agreement": {"margin": 0.05, "all methods": {"on_each_member's_sign": {"agree": 2, "disagree": 0}, "on_each_pair's_order": {"agree": 1, "disagree": 0}}, "PBEsol against r²SCAN": {"on_each_member's_sign": {"agree": 2, "disagree": 0}, "on_each_pair's_order": {"agree": 1, "disagree": 0}, "mean_difference": 0.25, "mean_absolute_difference_as_percent_of_the_mean_size": 8.5, "mean_absolute_difference_in_changes_between_members_as_percent_of_their_mean_size": 4.9}, "RPBE against r²SCAN": {"on_each_member's_sign": {"agree": 2, "disagree": 0}, "on_each_pair's_order": {"agree": 1, "disagree": 0}, "mean_difference": -0.53, "mean_absolute_difference_as_percent_of_the_mean_size": 18.0, "mean_absolute_difference_in_changes_between_members_as_percent_of_their_mean_size": 3.5}}}]}